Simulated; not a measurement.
{"material": "MgEr on β-Ga₂O₃(100)", "family": "contacts to zinc oxide and gallium oxide", "design": {"semiconductor": "beta-Ga2O3", "face": "(100)", "contact": "MgEr"}, "name": "MgEr on β-Ga₂O₃(100)", "semiconductor": "beta-Ga2O3", "semiconductor_face": "(100)", "contact": "MgEr", "contact_structure": "relaxed from COD 1524576", "contact_space_group": "Pm-3m", "spin": "none, so any magnetic order is left out", "terminating_element": null, "segregated_element": null, "method": "Periodic cells of alternating semiconductor and contact, each with two interfaces and its own orientation of the contact, which takes the strain. The learned potential PET-MAD chose each cell's endings and arrangement. Our DFT code then relaxed all but the semiconductor's middle in r²SCAN (PAW, 480 eV). A barrier joins r²SCAN's Fermi level to the bulk's HSE06 band edges through the electrostatic potential in that middle. It and the interface energy are means of the cell's two interfaces. The interface energy is against the bulk semiconductor and the strained contact, whose strain energy is the learned potential's, at the chemical potentials given, which are in the middle of any range that is left free, and against the pure element for any added atoms. That with no reservoir has each cell at the potentials that favour it least, of those that the two crystals allow. A relaxation has settled once its forces are under 0.12 eV/Å and the next step promises under 0.03 eV, or once they are under 0.35 eV/Å and two steps have gained under 0.03 eV.", "check_against_measurements": {"summary": "This method failed its comparison with measurements on such contacts. Against published electron barriers of 28 contacts on ZnO and β-Ga₂O₃, it was 0.57 eV off (root mean square), and 0.28 eV too low on average. The difference between two contacts was 0.75 eV off, which is worse than the 0.25 eV of predicting none, as it makes barriers vary with the metal far more than measured ones do. Compounds and interface energies are unchecked. That comparison came before the search was made to favour stoichiometric faces, and a rerun of most of its cases was still worse than predicting none. The calculated gaps of ZnO and β-Ga₂O₃ are only 2.50 and 4.19 eV, against a measured 3.35 (as quoted in Allen's thesis, University of Canterbury, 2008) and 4.88 (as quoted by Mock et al., Physical Review B 96, 245205, 2017), so hole barriers are probably too low. So these values are this method's, and aren't known to be a real contact's.", "properties": {}}, "known_limit": "Where our DFT code holds a lanthanide's 4f shell in the core, it uses pslibrary's PAW files with an added f projector. That projector was set by agreement with VASP, so a repeat in VASP isn't wholly independent.", "notes": ["the 4f electrons of Er are held in the core, as for a trivalent atom", "every interface is clean and at 0 K; the search lets the outer 3 to 4 Å of each crystal mix, which for a reactive metal can take up most or all of the contact, as that may be only 11 Å thick", "the search is short and can miss the lowest arrangement, and the barriers have no image lowering or band bending", "the k-mesh is shifted to leave out the zone's centre, so states at a band's very edge aren't sampled; a negative barrier means that the Fermi level lies in the band, and its size is rough", "the learned potential was given Y in place of Er", "in choosing the cells, any more or less O than a stoichiometric face has was priced at whichever end of the semiconductor's range of chemical potentials favours it least"], "caution": "Some of these results are doubtful; see the notes after them.", "electron_barrier_eV": 0.06, "hole_barrier_eV": 4.13, "hse06_band_gap_eV": 4.19, "interface_energy_J_per_m2": -4.91, "interface_energy_with_no_reservoir_J_per_m2": -3.91, "values_are": "means over the cells", "cells_without_a_result": 0, "barrier_standard_error_eV": 0.27, "barrier_standard_error_is": "from the 0.27 eV by which such a contact's cells usually scatter", "chemical_potentials_against_the_elements_eV": {"Ga": -2.61, "O": -1.74, "Mg": -0.09, "Er": -0.09}, "cells": [{"contact_face": "(100)", "contact_strains_percent": [2.1, -2.4], "area_angstrom2": 70.6, "formula": "Er21Ga72Mg20O113", "electron_barrier_eV": 0.06, "hole_barrier_eV": 4.13, "interface_energy_J_per_m2": -4.91, "rough_electron_barriers_at_the_semiconductors_upper_and_lower_faces_from_the_field_in_its_middle_eV": [0.3, -0.19], "k_mesh": [4, 4, 1], "largest_force_eV_per_angstrom": 0.11, "relaxation_settled": true, "thickest_mixed_layer_angstrom": 4.7, "contact_atoms": 41, "contact_atoms_over_3.6_angstrom_from_the_semiconductors": 8, "structure_from_the_learned_potential": {"lattice_angstrom": [[6.077, 5.808, 0.0], [-6.077, 5.808, 0.0], [-1.302, -1.469, 43.356]], "species": ["Ga", "O", "Er", "Er", "Ga", "Er", "Ga", "Er", "O", "O", "O", "O", "Mg", "Er", "O", "Mg", "O", "Ga", "Mg", "O", "Mg", "Mg", "O", "O", "O", "O", "Ga", "O", "O", "Ga", "O", "O", "Ga", "Ga", "Ga", "Ga", "Ga", "Ga", "O", "O", "O", "O", "O", "O", "O", "O", "Ga", "Ga", "Ga", "Ga", "O", "Ga", "Ga", "Ga", "Ga", "O", "O", "O", "O", "O", "O", "O", "O", "O", "O", "O", "O", "O", "O", "O", "Ga", "Ga", "Ga", "Ga", "Ga", "Ga", "Ga", "Ga", "O", "O", "O", "O", "O", "O", "O", "O", "Ga", "Ga", "Ga", "Ga", "Ga", "Ga", "Ga", "Ga", "O", "O", "O", "O", "O", "O", "O", "O", "O", "O", "O", "O", "O", "O", "O", "O", "Ga", "Ga", "Ga", "Ga", "Ga", "Ga", "Ga", "Ga", "O", "O", "O", "O", "O", "O", "O", "O", "Ga", "Ga", "Ga", "Ga", "Ga", "Ga", "Ga", "Ga", "O", "O", "O", "O", "O", "O", "O", "O", "O", "O", "O", "O", "O", "Ga", "O", "O", "O", "Ga", "Ga", "Ga", "Ga", "Ga", "Ga", "Ga", "O", "O", "O", "O", "O", "O", "O", "O", "Ga", "Ga", "Ga", "Ga", "O", "Ga", "Ga", "Ga", "O", "O", "O", "Ga", "O", "O", "O", "O", "Ga", "O", "O", "Er", "O", "O", "O", "Er", "Er", "O", "Er", "Er", "O", "Ga", "O", "O", "Er", "Mg", "Ga", "Mg", "Mg", "Mg", "Mg", "Ga", "Er", "Er", "Er", "Er", "Er", "Mg", "Mg", "Mg", "Mg", "Mg", "Er", "Er", "Er", "Er", "Er", "Mg", "Mg", "Mg", "Mg", "Mg"], "cartesian_positions_angstrom": [[0.947, 4.4, -16.53], [2.278, 9.197, -16.02], [-0.328, 7.979, -15.953], [-5.045, 5.482, -15.857], [-3.619, 8.204, -16.624], [2.973, 6.959, -15.728], [0.106, 2.362, -15.211], [-1.937, 4.396, -15.161], [-0.179, 9.823, -14.761], [1.146, 7.187, -14.499], [3.387, 5.728, -13.928], [-3.792, 5.472, -13.968], [1.45, 9.088, -13.786], [1.29, 4.894, -13.508], [-2.712, 3.088, -13.411], [-1.686, 9.922, -13.472], [-0.873, 5.32, -13.355], [-1.158, 7.22, -13.251], [-4.323, 7.29, -13.305], [2.728, 3.153, -12.953], [3.66, 7.15, -12.686], [-2.604, 4.868, -12.419], [-2.142, 6.878, -11.427], [2.051, 7.196, -11.302], [4.424, 4.354, -11.22], [1.331, 1.623, -11.197], [0.07, 8.9, -11.165], [1.301, 4.303, -11.11], [-4.244, 4.337, -11.114], [2.934, 2.944, -11.067], [-1.435, 1.605, -11.009], [-1.567, 4.132, -10.83], [-0.04, 2.932, -10.688], [3.044, 8.668, -10.558], [1.549, 5.86, -10.085], [-4.529, 5.91, -10.078], [4.56, 5.78, -10.02], [-1.554, 5.834, -9.976], [3.028, 2.885, -9.121], [0.031, 8.746, -9.122], [0.018, 5.986, -9.088], [0.032, 0.012, -9.061], [3.038, 5.839, -9.017], [-3.072, 5.895, -8.971], [0.006, 2.877, -8.837], [3.022, 8.662, -8.748], [-1.508, 8.723, -8.034], [1.592, 2.92, -7.882], [1.417, 8.744, -7.834], [-1.496, 2.928, -7.734], [4.562, 4.508, -7.125], [0.01, 5.792, -7.054], [-0.003, 11.545, -7.048], [3.045, 5.729, -7.05], [-3.051, 5.771, -7.031], [1.524, 4.549, -7.078], [-1.502, 4.598, -7.053], [-4.58, 4.542, -6.999], [-1.51, 7.19, -6.982], [-4.542, 7.157, -6.917], [1.485, 7.148, -6.916], [4.571, 7.11, -6.895], [-3.024, 5.962, -5.088], [0.0, 0.147, -5.087], [-0.008, 5.959, -5.089], [3.035, 5.949, -5.1], [-3.038, 8.578, -4.931], [0.0, 2.77, -4.931], [0.0, 8.578, -4.931], [3.038, 8.578, -4.931], [-1.519, 7.369, -4.864], [1.519, 1.561, -4.864], [1.519, 7.369, -4.864], [-1.519, 1.561, -4.864], [-3.038, 4.38, -4.054], [0.0, 10.188, -4.054], [0.0, 4.38, -4.054], [3.038, 4.38, -4.054], [-1.519, 4.423, -3.02], [-4.557, 4.423, -3.02], [1.519, 4.423, -3.02], [4.557, 4.423, -3.02], [-1.519, 7.234, -2.931], [-4.557, 7.234, -2.931], [1.519, 7.234, -2.931], [4.557, 7.234, -2.931], [0.0, 7.276, -1.897], [-3.038, 7.276, -1.897], [3.038, 7.276, -1.897], [0.0, 1.469, -1.897], [-1.519, 4.288, -1.087], [1.519, 10.096, -1.087], [1.519, 4.288, -1.087], [-1.519, 10.096, -1.087], [0.0, 3.079, -1.02], [-3.038, 3.079, -1.02], [3.038, 3.079, -1.02], [0.0, 8.886, -1.02], [0.0, 5.69, -0.913], [-3.038, 5.69, -0.913], [3.038, 5.69, -0.913], [0.0, 11.498, -0.913], [-1.519, 4.504, 0.913], [-4.557, 4.504, 0.913], [1.519, 4.504, 0.913], [4.557, 4.504, 0.913], [-1.519, 7.116, 1.02], [-4.557, 7.116, 1.02], [1.519, 7.116, 1.02], [4.557, 7.116, 1.02], [0.0, 5.907, 1.087], [-3.038, 5.907, 1.087], [3.038, 5.907, 1.087], [0.0, 0.099, 1.087], [-1.519, 2.918, 1.897], [1.519, 8.726, 1.897], [1.519, 2.918, 1.897], [-1.519, 8.726, 1.897], [0.0, 2.961, 2.931], [-3.038, 2.961, 2.931], [3.038, 2.961, 2.931], [0.0, 8.769, 2.931], [0.0, 5.772, 3.02], [-3.038, 5.772, 3.02], [3.038, 5.772, 3.02], [0.0, 11.58, 3.02], [1.519, 5.814, 4.054], [-1.519, 5.814, 4.054], [4.557, 5.814, 4.054], [-4.557, 5.814, 4.054], [0.0, 2.826, 4.864], [3.038, 8.634, 4.864], [-3.038, 8.634, 4.864], [0.0, 8.634, 4.864], [1.519, 1.616, 4.931], [-1.519, 1.616, 4.931], [-1.519, 7.424, 4.931], [1.519, 7.424, 4.931], [1.518, 4.236, 5.077], [-1.519, 4.242, 5.077], [-1.523, 10.046, 5.07], [1.525, 10.048, 5.061], [-0.018, 8.858, 6.897], [3.028, 3.046, 6.915], [-3.023, 3.045, 6.913], [0.015, 3.046, 6.916], [3.023, 5.686, 7.008], [-4.569, 4.487, 6.967], [0.024, 5.673, 7.034], [-0.031, 11.492, 7.031], [-3.019, 5.667, 7.092], [4.527, 4.464, 7.022], [-1.488, 4.46, 7.027], [1.529, 4.451, 7.063], [3.015, 7.279, 7.899], [0.02, 7.285, 7.893], [-0.006, 1.486, 7.91], [-3.036, 7.304, 7.934], [1.479, 10.102, 8.86], [-1.492, 7.336, 8.979], [4.54, 7.284, 8.997], [-1.428, 4.296, 8.986], [-4.574, 7.26, 8.995], [4.475, 4.358, 8.99], [1.516, 7.331, 9.013], [1.57, 4.345, 9.048], [-3.05, 4.382, 9.767], [-0.027, 10.143, 9.831], [0.063, 4.378, 10.069], [3.04, 4.408, 10.136], [-3.033, 5.907, 10.841], [-1.639, 1.746, 10.867], [-1.49, 7.226, 10.904], [-4.601, 7.22, 10.946], [0.056, 2.759, 11.023], [2.927, 8.832, 11.029], [0.025, 5.967, 11.038], [1.498, 7.328, 10.986], [-0.047, 8.699, 11.095], [0.146, 11.46, 11.133], [-3.003, 8.584, 11.107], [3.036, 6.018, 11.116], [0.19, 10.067, 12.565], [-1.595, 1.793, 12.711], [-1.638, 6.841, 12.917], [-3.028, 5.092, 12.908], [1.476, 7.296, 13.0], [-4.461, 6.977, 13.013], [4.592, 4.414, 13.342], [-2.935, 8.559, 13.473], [3.286, 6.154, 13.581], [1.43, 4.219, 13.638], [-0.075, 2.45, 13.918], [0.059, 5.925, 14.012], [-1.476, 4.36, 14.341], [1.441, 8.699, 14.453], [5.109, 6.579, 15.177], [-2.265, 8.684, 15.532], [-0.77, 10.2, 15.558], [-2.63, 3.962, 15.955], [2.247, 5.611, 16.505], [4.702, 7.061, 17.06], [-3.129, 8.584, 17.223], [0.934, 7.834, 17.188], [-0.043, 4.253, 17.535], [-4.157, 5.518, 17.886], [-0.395, 10.08, 19.35], [-1.611, 6.55, 19.348], [-2.741, 3.171, 19.3], [2.216, 5.498, 19.402], [0.864, 1.898, 19.52], [-4.058, 5.373, 21.384], [0.848, 7.813, 21.302], [-0.27, 4.302, 21.356], [4.623, 6.558, 21.344], [-2.819, 8.926, 21.346], [-0.39, 10.068, 23.385], [-1.604, 6.715, 23.168], [-2.697, 3.007, 23.135], [2.174, 5.485, 23.19], [0.807, 1.865, 23.504], [-3.748, 5.042, 25.165], [0.967, 7.717, 25.253], [-0.362, 4.588, 24.909], [4.32, 6.574, 25.476], [-2.941, 8.946, 25.306]]}, "structure_relaxed_in_r2scan": {"lattice_angstrom": [[6.077, 5.808, 0.0], [-6.077, 5.808, 0.0], [-1.559, -1.27, 42.804]], "species": ["Ga", "O", "Er", "Er", "Ga", "Er", "Ga", "Er", "O", "O", "O", "O", "Mg", "Er", "O", "Mg", "O", "Ga", "Mg", "O", "Mg", "Mg", "O", "O", "O", "O", "Ga", "O", "O", "Ga", "O", "O", "Ga", "Ga", "Ga", "Ga", "Ga", "Ga", "O", "O", "O", "O", "O", "O", "O", "O", "Ga", "Ga", "Ga", "Ga", "O", "Ga", "Ga", "Ga", "Ga", "O", "O", "O", "O", "O", "O", "O", "O", "O", "O", "O", "O", "O", "O", "O", "Ga", "Ga", "Ga", "Ga", "Ga", "Ga", "Ga", "Ga", "O", "O", "O", "O", "O", "O", "O", "O", "Ga", "Ga", "Ga", "Ga", "Ga", "Ga", "Ga", "Ga", "O", "O", "O", "O", "O", "O", "O", "O", "O", "O", "O", "O", "O", "O", "O", "O", "Ga", "Ga", "Ga", "Ga", "Ga", "Ga", "Ga", "Ga", "O", "O", "O", "O", "O", "O", "O", "O", "Ga", "Ga", "Ga", "Ga", "Ga", "Ga", "Ga", "Ga", "O", "O", "O", "O", "O", "O", "O", "O", "O", "O", "O", "O", "O", "Ga", "O", "O", "O", "Ga", "Ga", "Ga", "Ga", "Ga", "Ga", "Ga", "O", "O", "O", "O", "O", "O", "O", "O", "Ga", "Ga", "Ga", "Ga", "O", "Ga", "Ga", "Ga", "O", "O", "O", "Ga", "O", "O", "O", "O", "Ga", "O", "O", "Er", "O", "O", "O", "Er", "Er", "O", "Er", "Er", "O", "Ga", "O", "O", "Er", "Mg", "Ga", "Mg", "Mg", "Mg", "Mg", "Ga", "Er", "Er", "Er", "Er", "Er", "Mg", "Mg", "Mg", "Mg", "Mg", "Er", "Er", "Er", "Er", "Er", "Mg", "Mg", "Mg", "Mg", "Mg"], "cartesian_positions_angstrom": [[1.244, 4.277, -16.114], [2.654, 9.263, -15.806], [-0.191, 7.94, -15.887], [-4.841, 5.538, -15.794], [-3.163, 8.331, -16.479], [3.102, 7.016, -15.688], [0.034, 2.268, -15.031], [-1.636, 4.628, -15.234], [0.008, 9.864, -14.846], [1.311, 7.298, -14.427], [3.593, 5.864, -13.898], [-3.562, 5.484, -13.951], [1.7, 9.204, -13.853], [1.555, 5.372, -13.105], [-2.768, 3.049, -12.808], [-1.898, 9.796, -14.105], [-0.678, 5.514, -13.342], [-0.964, 7.431, -13.051], [-4.152, 7.362, -13.287], [2.716, 3.33, -12.888], [4.553, 7.328, -13.012], [-2.384, 4.973, -12.408], [-2.158, 6.873, -11.383], [1.943, 6.928, -11.314], [4.464, 4.253, -10.956], [1.361, 1.648, -11.131], [0.002, 8.96, -11.068], [1.325, 4.274, -10.931], [-4.447, 4.321, -11.061], [2.923, 3.009, -11.013], [-1.409, 1.555, -11.005], [-1.527, 4.172, -10.768], [-0.047, 2.936, -10.661], [2.992, 8.543, -10.927], [1.514, 5.828, -9.924], [-4.564, 5.903, -10.066], [4.533, 5.804, -9.975], [-1.584, 5.832, -9.923], [2.999, 2.866, -9.01], [-0.015, 8.711, -9.037], [-0.037, 5.975, -8.972], [0.009, 0.045, -8.993], [3.036, 5.828, -8.917], [-3.111, 5.887, -8.93], [-0.016, 2.867, -8.797], [2.983, 8.611, -8.958], [-1.531, 8.722, -7.967], [1.549, 2.908, -7.838], [1.458, 8.721, -7.914], [-1.597, 2.905, -7.852], [4.549, 4.498, -7.016], [-0.025, 5.756, -7.026], [-0.011, 11.524, -7.049], [3.033, 5.726, -7.009], [-3.075, 5.737, -7.021], [1.5, 4.535, -6.994], [-1.553, 4.538, -7.018], [-4.581, 4.499, -6.981], [-1.534, 7.168, -6.896], [-4.561, 7.139, -6.854], [1.492, 7.153, -6.877], [4.537, 7.132, -6.865], [-3.038, 5.962, -5.043], [-0.011, 0.15, -5.053], [-0.017, 5.961, -5.049], [3.026, 5.961, -5.042], [-3.038, 8.578, -4.931], [0.0, 2.77, -4.931], [0.0, 8.578, -4.931], [3.038, 8.578, -4.931], [-1.519, 7.369, -4.864], [1.519, 1.561, -4.864], [1.519, 7.369, -4.864], [-1.519, 1.561, -4.864], [-3.038, 4.38, -4.054], [0.0, 10.188, -4.054], [0.0, 4.38, -4.054], [3.038, 4.38, -4.054], [-1.519, 4.423, -3.02], [-4.557, 4.423, -3.02], [1.519, 4.423, -3.02], [4.557, 4.423, -3.02], [-1.519, 7.234, -2.931], [-4.557, 7.234, -2.931], [1.519, 7.234, -2.931], [4.557, 7.234, -2.931], [0.0, 7.276, -1.897], [-3.038, 7.276, -1.897], [3.038, 7.276, -1.897], [0.0, 1.469, -1.897], [-1.519, 4.288, -1.087], [1.519, 10.096, -1.087], [1.519, 4.288, -1.087], [-1.519, 10.096, -1.087], [0.0, 3.079, -1.02], [-3.038, 3.079, -1.02], [3.038, 3.079, -1.02], [0.0, 8.886, -1.02], [0.0, 5.69, -0.913], [-3.038, 5.69, -0.913], [3.038, 5.69, -0.913], [0.0, 11.498, -0.913], [-1.519, 4.504, 0.913], [-4.557, 4.504, 0.913], [1.519, 4.504, 0.913], [4.557, 4.504, 0.913], [-1.519, 7.116, 1.02], [-4.557, 7.116, 1.02], [1.519, 7.116, 1.02], [4.557, 7.116, 1.02], [0.0, 5.907, 1.087], [-3.038, 5.907, 1.087], [3.038, 5.907, 1.087], [0.0, 0.099, 1.087], [-1.519, 2.918, 1.897], [1.519, 8.726, 1.897], [1.519, 2.918, 1.897], [-1.519, 8.726, 1.897], [0.0, 2.961, 2.931], [-3.038, 2.961, 2.931], [3.038, 2.961, 2.931], [0.0, 8.769, 2.931], [0.0, 5.772, 3.02], [-3.038, 5.772, 3.02], [3.038, 5.772, 3.02], [0.0, 11.58, 3.02], [1.519, 5.814, 4.054], [-1.519, 5.814, 4.054], [4.557, 5.814, 4.054], [-4.557, 5.814, 4.054], [0.0, 2.826, 4.864], [3.038, 8.634, 4.864], [-3.038, 8.634, 4.864], [0.0, 8.634, 4.864], [1.519, 1.616, 4.931], [-1.519, 1.616, 4.931], [-1.519, 7.424, 4.931], [1.519, 7.424, 4.931], [1.525, 4.226, 5.037], [-1.516, 4.228, 5.038], [-1.513, 10.036, 5.035], [1.523, 10.036, 5.031], [-0.008, 8.836, 6.871], [3.049, 3.035, 6.871], [-3.036, 3.038, 6.875], [0.021, 3.043, 6.872], [3.04, 5.669, 6.958], [-4.557, 4.461, 6.996], [0.024, 5.67, 6.971], [-0.006, 11.472, 6.972], [-3.016, 5.66, 6.984], [4.55, 4.452, 7.035], [-1.49, 4.454, 7.028], [1.536, 4.451, 7.053], [3.026, 7.258, 7.885], [0.017, 7.262, 7.898], [0.024, 1.461, 7.881], [-3.009, 7.268, 7.887], [1.49, 10.106, 8.892], [-1.498, 7.264, 8.959], [4.563, 7.289, 8.892], [-1.451, 4.346, 8.954], [-4.525, 7.286, 8.916], [4.518, 4.293, 8.968], [1.52, 7.251, 8.962], [1.57, 4.344, 8.993], [-3.04, 4.285, 9.847], [-0.012, 10.203, 9.921], [0.054, 4.365, 10.029], [3.052, 4.317, 10.084], [-3.064, 5.819, 10.916], [-1.469, 1.539, 10.838], [-1.49, 7.189, 10.915], [-4.593, 7.242, 10.902], [0.094, 2.791, 10.969], [3.03, 8.588, 10.864], [0.034, 5.915, 11.06], [1.604, 7.25, 10.96], [-0.041, 8.631, 11.026], [0.009, 11.785, 10.85], [-3.018, 8.512, 11.067], [3.091, 5.882, 11.079], [0.417, 9.656, 12.69], [-1.514, 1.716, 12.692], [-1.657, 6.875, 12.876], [-3.164, 5.241, 13.056], [1.579, 7.208, 12.906], [-4.463, 7.031, 13.1], [4.748, 4.298, 13.3], [-2.912, 8.596, 13.493], [3.398, 6.074, 13.528], [1.448, 4.143, 13.566], [-0.1, 2.406, 13.97], [0.102, 5.82, 13.685], [-1.493, 4.374, 14.271], [1.589, 8.188, 14.99], [5.074, 6.483, 15.136], [-2.325, 8.963, 15.507], [-0.619, 10.171, 15.506], [-2.565, 4.021, 15.971], [1.977, 6.04, 16.43], [4.645, 7.011, 17.023], [-3.138, 8.938, 17.236], [0.589, 7.963, 17.664], [-0.103, 4.391, 17.579], [-4.263, 5.561, 17.792], [-0.518, 10.291, 19.36], [-1.838, 6.666, 19.365], [-2.799, 3.235, 19.217], [2.181, 5.648, 19.283], [0.753, 1.994, 19.425], [-4.134, 5.49, 21.249], [0.742, 7.907, 21.036], [-0.36, 4.417, 21.163], [4.484, 6.736, 21.202], [-2.975, 9.076, 21.207], [-0.498, 10.172, 23.013], [-1.657, 6.864, 22.972], [-2.82, 3.162, 22.811], [2.0, 5.647, 22.938], [0.757, 1.979, 23.179], [-3.875, 5.222, 24.746], [0.922, 7.935, 24.926], [-0.565, 4.58, 24.669], [4.307, 6.785, 25.08], [-2.999, 9.121, 24.941]]}}], "notes_on_the_results": {"notes": ["in cell 1 one or more of the contact's atoms have at least four O neighbours, as in their oxide, which the mixed layer's thickness can miss; the barrier is that of this reacted interface", "at electron barriers under 0.31 eV the Fermi level is inside r²SCAN's own conduction band, whose electrons may hold the barrier up", "in its cell the two crystals have mixed, so the interface isn't abrupt: the barrier there is that of the mixed layer found, and not of the contact's own crystal and face, and the interface energy includes the heat of that reaction, as far as this thin cell and short search let it go", "the search could add or remove atoms at the chemical potentials given, as if from a reservoir, and the interface energy includes what that gained; had the two crystals been their only source, with pure elements left over, the same cells would give −3.91 J/m², or less if those elements reacted in turn", "the valence edge is the highest level on the k-mesh, without spin–orbit coupling, so the gap and the hole barrier may be a little over this method's converged values"]}, "run_times": ["structure search with the learned potential PET-MAD (226 atoms): 965 s on 16 vCPUs (AMD EPYC).", "r²SCAN relaxation in our DFT code (226 atoms): 1,474 s on 16 vCPUs (Intel Xeon).", "r²SCAN single point in our DFT code (226 atoms): 720 s on 60 vCPUs (AMD EPYC)."]}